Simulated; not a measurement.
{"formula": "Li2ZnCoF6", "space_group": "R3", "property": "band gap", "method": {"name": "HSE06, without phonons or spin–orbit coupling", "program": "dft", "known_error": "In our tests on 44 magnetic insulators of 3d metals, HSE06 missed the measured gap, mostly an edge of absorption, by 0.7 eV on average, and was usually too wide."}, "notes": ["The least direct gap is taken within one spin.", "HSE06's band edges were sought on its k-mesh, at points where the ground state's bands lie at or near their edges, and where its own levels pointed to a narrower gap. So a place that symmetry doesn't fix is usually taken from those bands, and is only rough.", "Excitations within a partly filled d shell can absorb light far below this gap.", "Coordinates of k are in the reciprocal axes of the conventional cell.", "The remaining notes are on the crystal's structure and ground state.", "r²SCAN+U can choose the wrong magnetic order, or give one to a crystal that really has none."], "caution": "The crystal's structure or ground state is in some doubt; see the notes after the results.", "values": {"band_gap_eV": 5.23, "gap_type": "indirect, but nearly direct", "valence_top_at": "near k = (0, 0, 0.59)", "conduction_bottom_at": "near k = (0.28, 0.33, 0.52)", "least_direct_gap_eV": 5.24, "least_direct_gap_at": "zone-boundary point k = (0, 0.5, 1)", "sizes_of_the_largest_moments_within_atomic_spheres_μB": {"Co": 2.64}}, "structure": {"cell": {"a": 5.084, "c": 13.759}, "sites": [["Li", "3a", 0, 0, 0], ["Li", "3a", 0, 0, 0.4972], ["Zn", "3a", 0, 0, 0.2065], ["Co", "3a", 0, 0, 0.706], ["F", "9b", 0.0238, 0.3624, 0.7735], ["F", "9b", 0.0229, 0.6654, 0.2737]], "relaxed_in": "r²SCAN+U (U = 2.3 eV on Co)", "starting_structure": "a calculated one from the Alexandria database"}, "ground_state": {"method": "r²SCAN+U", "program": "dft", "energy_above_hull_meV_per_atom": 13, "band_gap_eV": 4.05, "magnetic_order": "ferromagnetic", "kind_of_order_is_decided_in_this_method": false}, "notes_on_the_results": {"notes": ["Both edges belong to the minority spin.", "The remaining notes are on the crystal's structure and ground state.", "The magnetic order is undecided, since the lowest states are too close to rank with confidence."]}, "run_times": {"this_property": ["HSE06 single point with band energies (10 atoms, 4×4×4 k-mesh, bands at 2 k-points, spin-polarised): 65 s on 16 vCPUs (Intel Xeon)."]}}